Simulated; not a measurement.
{"formula": "KTaS4", "space_group": "C2/c", "property": "refractive index and optical absorption", "method": {"name": "r²SCAN+rVV10 by independent particles, moved to HSE06's gap, without excitons, local fields, phonons or spin–orbit coupling", "program": "dft", "known_error": "In our tests on 54 crystals with direct gaps over 1.2 eV, it missed the refractive index measured below the gap by 3% on average, while Abbe numbers were about a quarter too high, and absorption near the edge was often only half the measured."}, "notes": ["The onsets share the error of HSE06's gap. In our tests on 150 semiconductors to which it gave 1 to 4 eV, HSE06 missed the measured gap by 0.3 eV on average, and was up to about 1 eV too narrow in ionic ones.", "Coordinates of k are in the reciprocal axes of the conventional cell.", "The remaining notes are on the crystal's structure and ground state.", "The gap in r²SCAN+rVV10 is typically 20 to 30% too narrow, by our tests."], "caution": "Some of these results are doubtful; see the notes after them.", "structure": {"cell": {"a": 7.744, "b": 12.218, "c": 6.527, "beta": 92.62}, "sites": [["K", "4e", 0, 0.1339, 0.25], ["Ta", "4e", 0, 0.5603, 0.25], ["S", "8f", 0.1064, 0.2621, 0.6588], ["S", "8f", 0.2079, 0.4765, 0.0286]], "relaxed_in": "r²SCAN+rVV10", "starting_structure": "a calculated one from the Alexandria database"}, "values": {"refractive_index_at_long_wavelengths": 2.52, "electronic_permittivity": 6.35, "refractive_index_at_589_nm": 3.07, "refractive_index_at_589_nm_by_polarisation": {"nearly perpendicular to the bc plane": 2.78, "along b": 2.81, "at 3° from c": 3.55}, "birefringence_at_long_wavelengths": 0.386, "birefringence_at_589_nm": 0.776, "abbe_number": null, "onset_of_direct_absorption_at_1_per_μm_eV": 1.86, "onset_above_band_gap_eV": 0.19, "onset_of_direct_absorption_at_10_per_μm_eV": 2.21, "direct_absorption_at_589_nm_per_μm": 6.0, "efficiency_of_an_ideal_solar_cell_0.5_μm_thick_by_direct_absorption_percent": 22.5}, "ground_state": {"method": "r²SCAN+rVV10", "program": "dft", "energy_above_hull_meV_per_atom": 49, "magnetic_order": "none"}, "notes_on_the_results": {"notes": ["Every transition is moved up by 0.52 eV, which makes the least direct gap 1.85 eV, as in HSE06. The band gap in HSE06 is 1.68 eV, and without phonons nothing is absorbed between the two.", "The transition across r²SCAN+rVV10's least direct gap, at the zone-boundary point k = (0, 1, 0), is allowed: its Kane energy 2|p|²/m is 1.68 eV, as a mean over polarisations. That is summed over the 2 transitions within about 0.03 eV of the lowest.", "Some polarisation reaches 1 per μm at 1.85 eV, and at 2.18 eV all of them do, a spread of 0.32 eV. The first polarisation lies perpendicular to the ab plane and the last at 11° from a, 81° apart.", "Up to 9 eV, the mean ε₂, smoothed by 0.1 eV, has peaks of 6.0 at 3.3 eV, 4.6 at 4.7 eV, 7.6 at 6.5 eV and 5.1 at 8.5 eV.", "Light of 589 nm lies above the direct gap, so the index there is the real part of a complex one, which we haven't tested and which can change fast with the wavelength. The mean index rises by 0.0777 from 656 to 486 nm, for an Abbe number of 26.6, which doesn't count, since the crystal absorbs at or near those wavelengths.", "Sunlight (AM1.5G) offers 23.1 mA/cm² above the band gap of 1.68 eV, of which a film 500 nm thick on a mirror, with no reflection at its front, absorbs 17.8 by direct transitions. With only the radiative loss of a perfect absorber with that gap, a film's efficiency would be 22.5%."]}, "run_times": {"this_property": ["HSE06 single point with band energies (12 atoms, 60 k-points, bands at 5 k-points): 12 s on 16 vCPUs (AMD EPYC).", "r²SCAN+rVV10 single point with independent-particle optics (12 atoms, 64 k-points, 113 bands, k·p interpolation between the k-points): 53 s on 4 vCPUs (Intel Xeon).", "r²SCAN+rVV10 single point with independent-particle optics (12 atoms, 64 k-points, 1 k-point for the optics, 29 empty bands): 28 s on 4 vCPUs (Intel Xeon).", "Together these used 8.6 vCPU-minutes."]}}